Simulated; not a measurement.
{"formula": "Zr2AuAl", "space_group": "I4/mmm", "property": "orbital make-up of the electronic states", "method": {"name": "r²SCAN, with Löwdin's projections of the states", "program": "our DFT code", "known_error": "In our tests on 61 crystals, our DFT code and VASP agreed within 0.05 eV on a centre and 1 point on a share nine times in ten, but another choice of orbitals often changes a share by 10 to 60% of itself, and typically moves a centre by 0.1 eV, or by 0.3 for an early metal's d and 0.7 for a metal's p."}, "notes": ["Our DFT code projects the states on free atoms' orbitals, made orthogonal by Löwdin's method, and our own script averages over energy, so counts and shares are approximate.", "A shell's centre is the mean energy of the middle 80% of its filled states, over all its element's atoms, and its marks are the means around their 10% and 90% points. Its count includes its share of the bonds, so a formally empty shell has one too.", "Energies are from the Fermi level, and states are counted down to −12 eV, or −17 for Zr 4d and Al 3p. A shell may have gaps between its marks, so its centre is a mean and needn't be a level. Weight in a distant band can pull a mark far out, and the centre too.", "Densities of states are of both spins, and are converged to about 5%, except beside narrow peaks and in dips. Those at the Fermi level are averaged over about 0.1 eV, so beside a steep edge they take in its tail.", "The rest of the states lies in shells that aren't named, such as most elements' outer s, or in no orbital, as between the atoms. Most metals' empty p shells aren't projected on, so their neighbours' counts and shares take in part of that weight.", "These states are calculated without spin–orbit coupling, which would split Au 5d."], "structure": {"cell": {"a": 4.283, "c": 8.393}, "sites": [["Zr", "4d", 0, 0.5, 0.25], ["Au", "2a", 0, 0, 0], ["Al", "2b", 0, 0, 0.5]], "relaxed_in": "r²SCAN", "starting_structure": "a calculated one from the Alexandria database"}, "values": {"filled_shells": {"Zr 4d": {"electrons_per_atom": 3.2, "centre_eV": -1.82, "lower_mark_eV": -5.4, "upper_mark_eV": -0.2}, "Au 5d": {"electrons_per_atom": 9.5, "centre_eV": -5.2, "lower_mark_eV": -5.7, "upper_mark_eV": -3.8}, "Al 3p": {"electrons_per_atom": 2.4, "centre_eV": -2.55, "lower_mark_eV": -5.8, "upper_mark_eV": -0.6}}, "states_at_the_fermi_level_per_eV_per_atom": 0.9, "mean_states_per_eV_per_atom_in_ranges_from_the_fermi_level": {"−1.5 to 0 eV": 0.82, "−0.3 to 0 eV": 0.89, "0 to 0.3 eV": 0.87, "0 to 1.5 eV": 0.54}, "shares_at_the_fermi_level_percent": {"Zr 4d": 76, "Al 3p": 9, "Au 5d": 5, "the rest": 11}, "states_at_the_fermi_level_per_eV_per_atom_of_its_element": {"Zr 4d": 1.37, "Au 5d": 0.17, "Al 3p": 0.32}}, "ground_state": {"method": "r²SCAN", "program": "our DFT code", "energy_above_hull_meV_per_atom": 80, "magnetic_order": "none"}, "notes_on_the_results": {"notes": ["Within 1.5 eV of the Fermi level the density of states, per eV and atom and averaged over about 0.1 eV, is highest (0.93) at −0.55 eV. It stays above half of that from −2.28 to +0.72 eV, which reaches beyond those 1.5 eV. Within 1.5 eV of the Fermi level it is lowest (0.34) at +1.40 eV."]}, "run_times": {"this_property": ["Our DFT code, r²SCAN single point with density of states (4 atoms, 9×9×9 k-mesh, 17×17×17 k-mesh for the density of states): 27 s on 4 vCPUs (Intel Xeon)."]}}